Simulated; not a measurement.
{"formula": "OsTe2", "space_group": "Pa-3", "property": "the paramagnet's gap, local moments and mass enhancement, from its d electrons' repulsion", "method": {"name": "DFT+DMFT, starting from the crystal as relaxed in r²SCAN", "program": "w2dynamics 1.1.5; Quantum ESPRESSO 7.5; TRIQS 4.0.2", "settings": {"double_counting": "fixed", "kelvin": 600, "anion_u": true}, "run_in": "r²SCAN+DMFT at 600 K with a fixed double counting", "by_quantity": ["band gap: r²SCAN+DMFT at 600 K with a fixed double counting, paramagnetic"], "in_general": "Dynamical mean-field theory solves open d shells' density–density repulsion by quantum Monte Carlo, without magnetic order, spin–orbit coupling or correlations between atoms. It starts from DFT, with a fixed U lowering anions' p levels. U is from linear response (±0.5 eV), and J 70% of the atom's. Gaps are mostly within 1 eV of measurement (Fe₂O₃'s is nearly doubled), γ within about threefold. Some Mott insulators stay metallic. Its bands are r²SCAN's, or PBEsol's if that loop fails, lets a d count run away or loses a high spin. In our tests, whose pseudopotentials kept their model core charges, its gaps on r²SCAN's and PBEsol's bands differed by up to about 0.8 eV, either way. On r²SCAN's bands with those pseudopotentials, over a third of the high-spin oxides of Mn, Fe and Co didn't settle, and so got no values. On PBEsol's, the fluoride MnF₂'s gap is 2 to 4 eV too narrow. Quantum ESPRESSO gives the bands and U. TRIQS gives the orbitals and lattice sums, and w2dynamics the Monte Carlo, which TRIQS repeats. Our own scripts run the loop, fit the self-energy, and derive gaps, masses and γ.", "caveats": ["A broad band may give none, though it holds many states. The gap is found from a self-energy that is continued from imaginary frequencies, so gaps that differ by under about 0.4 eV may differ only by noise.", "Hund's coupling, the double counting and the use of a U on anions were chosen here to suit measured gaps, masses and heat capacities, perhaps including this crystal's."]}, "caution": "Some of these results are doubtful; see the notes after them.", "structure": {"cell": {"a": 6.441}, "sites": [["Os", "4a", 0, 0, 0], ["Te", "8c", 0.3729, 0.3729, 0.3729]], "relaxed_in": "r²SCAN", "starting_structure": "a measured one from the Crystallography Open Database"}, "values": {"paramagnet's_state_by_DMFT_(insulator_semimetal_bad_metal_damped_metal_or_Fermi_liquid)": "insulator", "paramagnet's_gap_by_DMFT_in_eV": 0.2, "magnetic_ions'_share_of_the_states_at_the_poorer_edge_of_the_gap_by_DMFT_taken_as_0_if_there_is_no_gap_or_a_wide_band_sets_it_in_%": 0, "mass_enhancement_by_DMFT": null, "electronic_heat_capacity_coefficient_γ_by_DMFT_per_formula_unit_in_mJ/(mol_K²)": null, "paramagnet's_largest_lasting_local_moment_along_one_axis_by_DMFT_in_μB": 0, "largest_instantaneous_local_moment_along_one_axis_by_DMFT_in_μB": 1.33}, "notes_on_the_results": {"notes": ["DFT+DMFT of the paramagnet at 600 K, by w2dynamics and TRIQS on Quantum ESPRESSO's r²SCAN bands without spin (with a GGA's pseudopotentials, remade without their model core charges). The p levels are lowered by a fixed U, from linear response in other compounds: 2 eV on Te. The d shells have U from linear response in PBEsol and J at 70% of the free atom's: 3.8 and 0.57 eV for Os. Spin–orbit coupling is left out, though in Os it can decide the state. The double counting is fixed at the bands' own d counts, which holds the shells near those, in place of the density's feedback.", "The paramagnet is an insulator, with a gap of 0.2 eV, where the bands have none. A wide band with few states sets that gap. The main bodies of states begin 0.9 eV apart, and are 73% Os d on the filled side and 25% Os d on the empty one.", "Its gap is only just over the 0.2 eV under which a gap counts as none, so whether it's an insulator or a semimetal is unsure.", "Os's d shell holds 7.43 electrons with its share of the bonds (7.39 in the bands), and that number fluctuates by ±0.96. Electrons in each orbital: eg 1.03 × 2; t₂g 1.77 × 2; t₂g 1.84.", "Os's moment is 1.33 μB at any instant, as a root mean square along one axis, and 0.00 μB of that lasts rather than being screened. Its d states peak at about −0.7 and +2.1 eV from the middle of the gap. Peaks that lie over 1 eV away are rough, and may merge. A broad band may give none, though it holds many states. The gap is found from a self-energy that is continued from imaginary frequencies, so gaps that differ by under about 0.4 eV may differ only by noise."], "on_the_method": {"caveats": ["Its gap is only just over the 0.2 eV under which a gap counts as none, so whether it's an insulator or a semimetal is unsure."]}}, "run_times": {"this_calculation": ["Quantum ESPRESSO, DFPT@PBEsol linear-response Hubbard U with its ground state (12 atoms, 1 perturbed atom, coarse k- and q-meshes): 70 s on 16 vCPUs (AMD EPYC)."]}}